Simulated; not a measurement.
{"formula": "Y4MgSe5", "space_group": "I4/m", "property": "optical response and colour of a metal", "method": {"name": "r²SCAN", "program": "dft", "known_error": "In our tests on 21 metals, its reflectance near 633 nm missed the measured one by 4 percentage points in the median, but by 19 to 28 in copper, TiN and AuAl₂, and in an earlier test by 38 in VN."}, "notes": ["The spectrum is that of independent particles, without local fields or spin–orbit coupling. The free electrons' damping isn't calculated, but taken as 0.1 eV. The transitions between bands are smeared by 0.1 eV, and their lifetimes, which would smooth peaks and dips, are left out.", "A reflectance is a flat surface's at normal incidence, and the colour is that of its mirror reflection in daylight. They and ε are means over polarisations. The film is free-standing and has that mean ε, and the sunlight is AM1.5G. The sphere is far smaller than the wavelength, and a value for a range is a mean over photon energy. The dip is the lowest clear local minimum from 390 to 750 nm, and its place is only rough.", "The lowest plasmon is taken as the first energy at which ε₁ rises through zero with an ε₂ under 2, or under 5 if that zero is sharp. The strongest peak of energy loss can lie far higher."], "values": {"unscreened_plasma_energy_of_free_electrons_eV": 3.92, "least_unscreened_plasma_energy_over_polarisations_eV": 3.36, "polarisation_of_plasmon_and_onset": "along c", "lowest_plasmon_eV": 2.48, "interband_onset_eV": null, "width_of_clear_window_above_plasmon_eV": 0.23, "reflectance_percent": {"450 nm": 9, "550 nm": 48, "633 nm": 61, "650 nm": 63}, "permittivity_at_633_nm": {"ε1": -4.3, "ε2": 3.5}, "dip_in_reflectance": {"wavelength_nm": 420, "reflectance_percent": 6}, "interband_ε2": {"0.5 eV": 60, "0.75 eV": 33, "1 eV": 16, "1.25 eV": 8.0, "1.5 eV": 5.9, "2 eV": 3.2, "3 eV": 1.1, "5 eV": 6.2}, "plasmonic_quality_−ε1/ε2_at_633_nm": 1.2, "colour_CIELAB": {"L*": 74, "a*": 2, "b*": 57, "C*": 57}, "sunlight_absorbed_by_an_opaque_piece_percent": 41, "daylight_through_a_10_nm_film_percent": 75, "width_of_hyperbolic_range_eV": 0.0, "absorption_of_a_small_sphere_in_water_um2_per_um3": {"400 to 700 nm": 41, "700 to 1350 nm": 9.8}, "mean_interband_ε2_from_800_to_2500_nm": 22}, "structure": {"cell": {"a": 9.033, "c": 5.72}, "sites": [["Y", "8h", 0.1958, 0.4037, 0], ["Mg", "2a", 0, 0, 0], ["Se", "2b", 0, 0, 0.5], ["Se", "8h", 0.0965, 0.7158, 0]], "relaxed_in": "r²SCAN", "starting_structure": "a calculated one from the Alexandria database"}, "ground_state": {"method": "r²SCAN", "program": "dft", "energy_above_hull_meV_per_atom": 83, "magnetic_order": "none"}, "notes_on_the_results": {"notes": ["The free electrons' plasma energy is 3.92 eV (3.4 across c and 4.9 along c). The plasmon is given for light polarised along c, where the crystal conducts best. With the transitions between bands, the lowest plasmon lies at 2.48 eV, where that polarisation's ε₁ rises through zero and ε₂, with the free electrons' part, is 0.92. By axis, the lowest plasmons are: 2.61 eV across c and 2.48 eV along c.", "Up to 8 eV, the mean ε₂ of the transitions between bands has a local peak of 9.2 at 6.8 eV. For light polarised along c, the ε₂ of the transitions between bands is already over 1 at 0.3 eV, the lowest energy that is looked at, so no onset is given. But it falls under 1 higher up. Counting only energies below 5 eV, it stays there longest from 2.85 eV, and that stretch ends at 3.66 eV. It stays under 1 from the plasmon up to 2.71 eV, which is a clear window of 0.23 eV.", "At 633 nm, depending on the polarisation, it reflects 60% across c and 64% along c, a contrast of 4 points.", "Between 0.5 and 5 eV, a small sphere of it in water absorbs with its most prominent peak at 2.15 eV, where its cross-section for each volume is 85 μm² per μm³ and ε is −2.9 + 1.7i for the polarisation that absorbs most. The sphere's plasmon needs ε₁ near −3.5 and a small ε₂.", "From 7.08 eV to 7.30 eV, ε₁ is negative for one polarisation and positive for another, and that is the widest of several such stretches. But to count as hyperbolic it has to be larger in size than ε₂ in both, and no such range is 0.05 eV wide. Within that stretch it comes nearest at 7.21 eV, where ε is −0.30 + 8.5i across c and 0.33 + 8.7i along c."]}, "run_times": {"this_property": ["r²SCAN single point with independent-particle optics (10 atoms, 256 k-points, 128-point k-mesh for the optics, 156 bands, k·p interpolation between the k-points): 2.0 min on 4 vCPUs (Intel Xeon)."]}}